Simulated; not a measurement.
{"formula": "WRu5", "space_group": "Amm2", "property": "electric field gradients and quadrupole couplings", "method": {"name": "r²SCAN", "program": "dft", "known_error": "In our tests on 74 crystals, 83 quadrupole couplings of various elements lay typically 10% from the measured ones, and within 25% four times in five, though small ones can be far off."}, "notes": ["The gradients are for atoms at rest. Vzz is the tensor's principal value of largest size. A coupling is the size of eQVzz/h, for the isotope's tabulated quadrupole moment Q (Stone, IAEA, INDC(NDS)-0833, 2021). A site's number counts its element's sites in the structure's order.", "Spin–orbit coupling is left out, which can move the gradients at and beside W. In our tests it moved some heavy elements' by next to nothing, and Bi's in Bi₂Se₃ by over half.", "We haven't compared a gradient at W with measurement, so the known error doesn't cover it."], "caution": "Some of these results are doubtful; see the notes after them.", "structure": {"cell": {"a": 4.309, "b": 2.732, "c": 14.162}, "sites": [["W", "2a", 0, 0, 0], ["Ru", "2a", 0, 0, 0.3292], ["Ru", "2a", 0, 0, 0.6663], ["Ru", "2b", 0.5, 0, 0.1109], ["Ru", "2b", 0.5, 0, 0.4428], ["Ru", "2b", 0.5, 0, 0.7775]], "relaxed_in": "r²SCAN", "starting_structure": "a calculated one from the Alexandria database"}, "values": {"sites": {"W": {"Vzz_1e21_V_per_m2": 5.32, "asymmetry": 0.49}, "Ru1": {"Vzz_1e21_V_per_m2": -1.94, "asymmetry": 0.19, "Vzz_axis": "along a", "isotope": "101Ru", "quadrupole_coupling_size_MHz": 21.6, "highest_NQR_line_MHz": 6.43}, "Ru2": {"Vzz_1e21_V_per_m2": -1.75, "asymmetry": 0.93, "Vzz_axis": "along c", "isotope": "101Ru", "quadrupole_coupling_size_MHz": 19.5, "highest_NQR_line_MHz": 5.22}, "Ru3": {"Vzz_1e21_V_per_m2": -2.87, "asymmetry": 0.44, "Vzz_axis": "along a", "isotope": "101Ru", "quadrupole_coupling_size_MHz": 31.9, "highest_NQR_line_MHz": 9.24}, "Ru4": {"Vzz_1e21_V_per_m2": -4.65, "asymmetry": 0.57, "Vzz_axis": "along a", "isotope": "101Ru", "quadrupole_coupling_size_MHz": 51.8, "highest_NQR_line_MHz": 14.7}, "Ru5": {"Vzz_1e21_V_per_m2": 2.29, "asymmetry": 0.52, "Vzz_axis": "along b (towards a neighbouring Ru)", "isotope": "101Ru", "quadrupole_coupling_size_MHz": 25.5, "highest_NQR_line_MHz": 7.31}}}, "ground_state": {"method": "r²SCAN", "program": "dft", "energy_above_hull_meV_per_atom": 48, "magnetic_order": "none"}, "notes_on_the_results": {"notes": ["By Löwdin's projections, Ru3's d orbitals hold 7.20 electrons, and dxy + dx²−y² − (dxz + dyz)/2 − dz² is −0.02, with z along the axis of Vzz; Ru4's d orbitals hold 7.24 electrons, and dxy + dx²−y² − (dxz + dyz)/2 − dz² is −0.07, with z along the axis of Vzz; Ru5's d orbitals hold 7.19 electrons, and dxy + dx²−y² − (dxz + dyz)/2 − dz² is +0.04, with z along the axis of Vzz. These counts move charge from anions to cations, so they compare only between sites with like neighbours, and to about 0.03 electron. A positive imbalance makes Vzz more positive, but uneven p orbitals, which aren't counted, often outweigh it.", "At W, a coarser mesh of k-points may change the gradient by up to a quarter, or by 0.04 × 10²¹ V/m² where it is small.", "Where the asymmetry is near 1, Vzz's sign and axis say little.", "The remaining notes are on the crystal's structure and ground state.", "Another structure of this formula, one from Alexandria in space group P-62m, lies 29 meV per atom below the crystal."]}, "run_times": {"this_property": ["r²SCAN single point with electric field gradients (6 atoms, 4,800 k-points): 51 s on 16 vCPUs (Intel Xeon).", "r²SCAN single point with electric field gradients (6 atoms, 2,250 k-points): 52 s on 4 vCPUs (Intel Xeon).", "r²SCAN single point (6 atoms, 1,080 k-points): 34 s on 4 vCPUs (Intel Xeon).", "Together these used 19 vCPU-minutes."]}}